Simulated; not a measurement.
{"formula": "Zr3Cu2Zn4", "space_group": "Cccm", "property": "electric field gradients and quadrupole couplings", "method": {"name": "r²SCAN", "program": "dft", "known_error": "In our tests on 74 crystals, none a known magnet or with a U, 83 quadrupole couplings lay typically 10% from the measured ones, but small ones can be far off, and in four salts with nearly degenerate d orbitals Fe's Mössbauer splittings were mostly 1.6 to 3 times too large."}, "notes": ["The gradients are for atoms at rest. Vzz is the tensor's principal value of largest size. A coupling is the size of eQVzz/h, for the isotope's tabulated quadrupole moment Q (Stone, IAEA, INDC(NDS)-0833, 2021). A site's number counts its element's sites in the structure's order.", "The gradients are those of the magnetic state, whose order, uneven filling of the orbitals or slight distortion can give a site a gradient or an asymmetry that the structure's symmetry forbids. Where it makes a site's atoms differ, the largest is given. An NQR line leaves out the hyperfine field of that order, which would split it."], "caution": "Some of these results are doubtful; see the notes after them.", "structure": {"cell": {"a": 7.414, "b": 12.843, "c": 6.229}, "sites": [["Zr", "4a", 0, 0, 0.25], ["Zr", "8h", 0, 0.3284, 0.25], ["Cu", "8l", 0.1678, 0.1663, 0], ["Zn", "8l", 0.1652, 0.4984, 0], ["Zn", "8l", 0.1662, 0.8349, 0]], "relaxed_in": "r²SCAN", "starting_structure": "a calculated one from the Alexandria database"}, "values": {"sites": {"Zr1": {"Vzz_1e21_V_per_m2": -9.08, "asymmetry": 0.08, "isotope": "91Zr", "quadrupole_coupling_size_MHz": 38.7, "highest_NQR_line_MHz": 11.6}, "Zr2": {"Vzz_1e21_V_per_m2": -8.05, "asymmetry": 0.03, "isotope": "91Zr", "quadrupole_coupling_size_MHz": 34.2, "highest_NQR_line_MHz": 10.3}, "Cu": {"Vzz_1e21_V_per_m2": 5.0, "asymmetry": 0.26, "Vzz_axis": "along c", "isotope": "63Cu", "quadrupole_coupling_size_MHz": 26.6, "highest_NQR_line_MHz": 13.5}, "Zn1": {"Vzz_1e21_V_per_m2": 6.43, "asymmetry": 0.18, "isotope": "67Zn", "quadrupole_coupling_size_MHz": 19.0, "highest_NQR_line_MHz": 5.66}, "Zn2": {"Vzz_1e21_V_per_m2": 7.05, "asymmetry": 0.2, "isotope": "67Zn", "quadrupole_coupling_size_MHz": 20.8, "highest_NQR_line_MHz": 6.19}}}, "ground_state": {"method": "r²SCAN", "program": "dft", "energy_above_hull_meV_per_atom": 65, "magnetic_order": "ferrimagnetic", "kind_of_order_is_decided_in_this_method": false}, "notes_on_the_results": {"notes": ["By Löwdin's projections, Cu's d orbitals hold 9.69 electrons, and dxy + dx²−y² − (dxz + dyz)/2 − dz² is −0.02, with z along the axis of Vzz. These counts move charge from anions to cations, so they compare only between sites with like neighbours, and to about 0.03 electron. A positive imbalance makes Vzz more positive, but uneven p orbitals, which aren't counted, often outweigh it.", "At Zr1, Zr2, Zn1 and Zn2, a coarser mesh of k-points may change the gradient by up to a quarter, or by 0.04 × 10²¹ V/m² where it is small.", "The remaining notes are on the crystal's structure and ground state.", "The crystal lies 65 meV per atom above another structure of this formula, one from our own calculations in space group P-6.", "The magnetic order is undecided, since the lowest states are too close to rank with confidence. DFT often gives a metal weak moments that the real one lacks, so this one's may not be real."]}, "run_times": {"this_property": ["r²SCAN single point with electric field gradients, 2 runs (18 atoms, spin-polarised): 72 s (640 k-points) and 96 s (300 k-points) on 16 vCPUs.", "r²SCAN single point (18 atoms, 300 k-points, spin-polarised): 2.1 min on 16 vCPUs (Intel Xeon).", "Together these used 78 vCPU-minutes."]}}